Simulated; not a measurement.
{"fragment": "HCHO", "formula": "CH2O", "covered_by": "Si*, 18 in the cell, or 16.1 a nm²", "face": "CoSi₂(111)", "about": "Part of a network of reactions for the thermal atomic layer deposition of CoSi2 on itself. The slab was cut from the crystal at rev-vdW-DF2's lattice (a = 5.349 Å), and is 10.7 Å thick, with its lowest 50% of atoms held and Si outermost. In rev-vdW-DF2 it had the lowest surface energy of 18 endings of 9 low-index faces that aren't polar, each in its smallest cell, at chemical potentials midway between those of the film's equilibria with its two neighbouring solids. In rev-vdW-DF2's tests of this slab with Cl, CO and an adatom, a finer k-mesh than the energies' moved an energy of adsorption by up to 0.02 eV (1.6%), a wider cell (where the site was the same) by 0.01 eV (1.2%), and more held layers by 0.09 eV (7.5%), where the percentages are of those energies' mean size.", "method": "Plane-wave PAW DFT in our DFT code. rev-vdW-DF2 made the structures and vibrations, from starts that learned potentials proposed, and r²SCAN+rVV10, optB88-vdW and RPBE are single points on those structures. optB88-vdW is close kin to rev-vdW-DF2, so their agreement shows little. RPBE has no dispersion, so it binds large fragments too weakly, to the slab and to each other. A star marks what is adsorbed. Energies are electronic, with no zero-point energy unless they say so. PET-MAD ran with D3 dispersion. The slab is Co36Si72, with its lowest 54 atoms held, in a cell of 1.12 nm² by 30 Å, with a dipole correction. Its k-mesh is 2×2 shifted for structures and 3×3 shifted for energies, which are extrapolated from a Gaussian smearing of 0.2 eV. Each energy had a search for lower electronic states. rev-vdW-DF2's also tested for a magnet, and the other methods have spin only where it found one. In a bond or a structure the slab's atoms are marked (s) and the layer's (l), and z is from the slab's highest atom under the layer alone. Atoms count as bonded within 1.22 times the sum of their covalent radii plus 0.1 Å, and hollows of different stacking aren't told apart. Wavenumbers are with the slab held still, so by the reduced mass the stretch of a bond to one of its atoms is too low, by up to about half where that atom is much the lighter. The layer is held still too, so the stretch of a heavy atom's bond to one of its light atoms can be several times too low. The layer serves as the surface. Its atoms stay near their places in the lowest arrangement found in which all touch the slab, and none of the slab's moves by over about 1.8 Å. Each energy is taken against that layer alone. Whatever the equation names is added to the whole layer. Whether such a layer would form, or last at a process's temperature, isn't tested here.", "the_layer_alone_in_rev-vdW-DF2": {"copies_by_their_bonds": {"Si to 1 Si": 9, "Si to 1 Co and 3 Si": 9}, "contacts_of_bonding_length_between_copies": {"Si–Si": 27}}, "known_errors": ["Against 9 binding energies of H, O and small molecules on Ru, Rh and Ir, derived from measurements, the mean absolute error was 0.33 eV (29% of the mean size) in rev-vdW-DF2, 0.49 (43%) in r²SCAN+rVV10, 0.33 (29%) in optB88-vdW and 0.29 (25%) in RPBE. In rev-vdW-DF2, all of them were too strong. RPBE's error is mostly that of NH₃ and two alkanes, which it binds too weakly or not at all. In rev-vdW-DF2, 7 differences between them of over 0.2 eV (0.61 on average) were 25% off, and 100% had the right sign. So rev-vdW-DF2 missed our pass mark (0.2 eV and 25%, with differences under 50% off and 85% right in sign). Trends between faces are barely tested. No measured case had a halogen, a precursor or a large ligand, or was on Mo or a compound.", "That check is of clean faces. Among spectators only two values were checked, water's binding among O on Ru and CO's barrier to burning among O on Rh (with 0.44 of a layer, against the measured 0.5), and the mean absolute error was 0.18 eV (20% of the mean size) in rev-vdW-DF2, 0.33 (37%) in r²SCAN+rVV10, 0.18 (21%) in optB88-vdW and 0.27 (30%) in RPBE. These are too few for a pass.", "A lower arrangement may exist. A fragment that is no step's reactant has seldom had such a start.", "Of 161 random states and tops on covered faces, a search twice as long from another seed found one lower by over 0.1 eV for 29 (18%), by 1.12 eV at most, and only a higher one for 25. It found one for 1 of the 2 that had none.", "In 14 random cases with no spin in the narrower cells, VASP's r²SCAN+rVV10 gave the saddles' heights over their two ends within 0.008 eV of this program's on average (1.0% of their mean size), and 0.04 eV at worst."], "search": "The learned potential PET-MAD relaxed 40 starts, and then 16 changes to the lowest. Another learned potential relaxed the lowest again, with more starts. DFT relaxed 2 of the proposed structures.", "reaction": "HCHO(g) → HCHO*", "its_energy_eV": {"covered": {"rev-vdW-DF2": -1.48, "r²SCAN+rVV10": -1.77, "optB88-vdW": -1.51, "RPBE": -0.88, "range": "0.89 eV, 63% of their mean size (0.29 eV without RPBE)", "signs": "agree"}, "clean": {"rev-vdW-DF2": -1.22, "r²SCAN+rVV10": -1.49, "optB88-vdW": -1.23, "RPBE": -0.52}}, "rise_from_the_clean_face_eV": {"rev-vdW-DF2": -0.25, "r²SCAN+rVV10": -0.28, "optB88-vdW": -0.27, "RPBE": -0.36, "range": "0.11 eV, 38% of their mean size (0.03 eV without RPBE)", "signs": "agree"}, "in_rev-vdW-DF2": {"bonded": "C to 1 Si; O to 1 Si", "bonded_on_the_clean_face": "C to 1 Si; O to 1 Co and 1 Si", "bonds_to_the_slab_Å": {"C1–Si(l)": [1.99], "O4–Si(l)": [1.68]}, "own_bonds_Å": {"C1–H2": 1.1, "C1–H3": 1.1, "C1–O4": 1.44}, "bader_charge_e": -1.31, "bader_charges_e": {"C1": -0.09, "H2": 0.04, "H3": 0.04, "O4": -1.31}, "work_function_eV": {"the_layer_alone": 5.13, "with_it": 4.83}, "structure_Å": "C1 0.00 0.00 4.24; H2 -0.29 -0.89 4.82; H3 -0.23 0.91 4.81; O4 1.42 -0.06 4.02; Si(l) -1.09 0.00 2.57; Si(l) 2.23 -0.01 2.55"}, "run_times": ["a search for a fragment's layers with the learned potential PET-MAD (134 atoms): 4,875 s on 16 vCPUs (AMD EPYC).", "anneals by molecular dynamics, and relaxations with a learned potential, and not DFT (126 atoms): 145 s on one shared H100.", "relaxations with a learned potential, and not DFT, 2 runs (126 to 130 atoms): 2 to 14 s each on one shared H100.", "rev-vdW-DF2 relaxation of a slab in our DFT code, 5 runs (126 to 130 atoms): 55 to 331 s each on 16 vCPUs (AMD EPYC, Intel Xeon).", "rev-vdW-DF2 single point on a slab in our DFT code, with a search for lower electronic states, 4 runs (126 to 130 atoms): 33 to 1,113 s each on 16 vCPUs (AMD EPYC, Intel Xeon).", "a search for a fragment's poses with the learned potential PET-MAD (130 atoms): 267 s on 16 vCPUs (AMD EPYC).", "r²SCAN+rVV10 single point on a slab in our DFT code, with a search for lower electronic states, 2 runs (126 to 130 atoms): 220 to 224 s each on 16 vCPUs (AMD EPYC).", "optB88-vdW single point on a slab in our DFT code, with a search for lower electronic states, 2 runs (126 to 130 atoms): 64 to 112 s each on 16 vCPUs (AMD EPYC, Intel Xeon).", "RPBE single point on a slab in our DFT code, with a search for lower electronic states, 2 runs (126 to 130 atoms): 52 to 60 s each on 16 vCPUs (AMD EPYC, Intel Xeon).", "rev-vdW-DF2 force constants of an adsorbate by finite differences in our DFT code (130 atoms): 1,195 s on 16 vCPUs (Intel Xeon)."]}